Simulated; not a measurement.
{"formula": "CaTc2O8", "space_group": "P-3m1", "property": "one free layer's structure and bands, and the energy to peel it off the crystal", "method": {"name": "r²SCAN+rVV10, with HSE06 for the gap that is marked so", "program": "dft", "known_error": "In our tests its exfoliation energies lay within the wide scatter of measurements for three crystals and 35% under the one measurement for a fourth, the gaps of 11 monolayers were on average a fifth narrower than tunnelling spectra give on a substrate (which itself narrows them), and the ionisation energies of three dichalcogenides were within 0.15 eV of the usual values on a substrate, so that with the narrow gaps their affinities came out 0.4 to 0.6 eV too large, while wide-gap BN's ionisation energy was 1.5 eV too small. Those tests were all without HSE06."}, "notes": ["Energies are for each Å² that the layer has in the crystal.", "The layer's values leave out spin–orbit coupling.", "The shortest contact between the crystal's layers is O–O.", "The layer was relaxed with about 14 Å of vacuum between its images, keeping its symmetry, and wasn't tested for distortions or unstable vibrations. Its cell is converged to about 0.3% by its stress, with any steps made between relaxations in fixed cells.", "The space group and the ground state are the bulk crystal's, as are the sizes of the errors in the later notes, though their warnings about the method hold for the layer too.", "The remaining notes are on the crystal's structure and ground state.", "The gap in r²SCAN+rVV10 is typically 20 to 30% too narrow, by our tests."], "caution": "Some of these results are doubtful; see the notes after them.", "values": {"exfoliation_energy_meV_per_Å2": 22.4, "exfoliation_energy_meV_per_atom": 70, "layer_band_gap_eV": 3.94, "layer_gap_is_direct": null, "layer_least_direct_gap_eV": 3.96, "layer_least_direct_gap_at": "Γ", "layer_band_gap_hse06_eV": 4.99, "layer_ionisation_energy_eV": 9.09, "layer_electron_affinity_eV": 5.15, "layer_magnetic_order": "none", "layer_thickness_between_outermost_nuclei_Å": 7.06, "layer_strain_when_freed_percent": -2.0, "layer_spacing_in_the_crystal_Å": 4.94, "shortest_contact_between_layers_Å": 3.16}, "structure": {"free_layer": {"layer_group_in_its_standard_setting": "p-3m1", "cell": {"a": 6.154, "b": 6.154, "gamma": 120.0}, "columns": ["element", "x", "y", "height_Å"], "atoms": [["Ca", 0.0, 0.0, 0.0], ["Tc", 0.6667, 0.3333, -1.853], ["Tc", 0.3333, 0.6667, 1.853], ["O", 0.6667, 0.3333, -3.528], ["O", 0.3618, 0.1809, -1.282], ["O", 0.8191, 0.1809, -1.282], ["O", 0.8191, 0.6382, -1.282], ["O", 0.1809, 0.3618, 1.282], ["O", 0.1809, 0.8191, 1.282], ["O", 0.6382, 0.8191, 1.282], ["O", 0.3333, 0.6667, 3.528]], "relaxed_in": "r²SCAN+rVV10"}, "bulk_crystal": {"cell": {"a": 6.28, "c": 4.939}, "sites": [["Ca", "1a", 0, 0, 0], ["Tc", "2d", "1/3", "2/3", 0.3505], ["O", "2d", "1/3", "2/3", 0.6928], ["O", "6i", 0.183, 0.817, 0.2438]], "relaxed_in": "r²SCAN+rVV10", "starting_structure": "a calculated one from the Open Quantum Materials Database"}}, "ground_state": {"method": "r²SCAN+rVV10", "program": "dft", "energy_above_hull_meV_per_atom": 11, "magnetic_order": "none"}, "notes_on_the_results": {"notes": ["The layer's gap comes out indirect, with its valence top at M and its conduction bottom at Γ, but by under 0.1 eV, too little for the method to settle.", "In HSE06, by the DFT code, at the same positions and without spin–orbit coupling, the layer's gap is 4.99 eV, direct or nearly so. The crystal's gap in HSE06 is 4.55 eV.", "The remaining notes are on the crystal's structure and ground state.", "The crystal's relaxation began in space group P-3 with 11 atoms in the primitive cell, and ended within 0.03 Å of the higher symmetry of space group P-3m1.", "The crystal lies 11 meV per atom above another structure of this formula, one built by analogy with a form of SrTc₂O₈, in space group R-3."]}, "run_times": {"this_property": ["r²SCAN+rVV10 single point, 4 runs (11 atoms): from 5 s (16 k-points, cell with vacuum) to 14 s (96 k-points) on 4 vCPUs, summing to 42 s.", "r²SCAN+rVV10 relaxation in a fixed cell, 3 runs (11 atoms, 16 k-points, cell with vacuum): from 7 s (5 steps) to 29 s (6 steps) on 4 vCPUs, summing to 59 s.", "r²SCAN+rVV10 single point with band energies, 2 runs (11 atoms, 16 k-points, cell with vacuum): 9 s (bands at 26 k-points) and 9 s (bands at 53 k-points) on 16 vCPUs.", "HSE06 single point with band energies, 2 runs (11 atoms): 8 s (36 k-points, bands at 2 k-points) and 21 s (9 k-points, bands at 1 k-point, cell with vacuum) on 16 vCPUs.", "Together these used 19 vCPU-minutes."]}}